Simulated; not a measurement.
{"formula": "NiZnGe", "space_group": "F-43m", "property": "band gap", "method": {"name": "HSE06, without phonons or spin–orbit coupling", "program": "dft", "known_error": "In our tests HSE06 closed several narrow gaps, of up to 0.3 eV, and an optical one of 0.75 eV. A zero can also be false where the real crystal has a lower symmetry."}, "caution": "The crystal's structure or ground state is in some doubt; see the notes after the results.", "values": {"band_gap_eV": 0.0}, "structure": {"cell": {"a": 5.592}, "sites": [["Ni", "4a", 0, 0, 0], ["Zn", "4c", 0.25, 0.25, 0.25], ["Ge", "4d", 0.75, 0.75, 0.75]], "relaxed_in": "r²SCAN", "starting_structure": "a calculated one from the Open Quantum Materials Database"}, "ground_state": {"method": "r²SCAN", "program": "dft", "energy_above_hull_meV_per_atom": 49, "band_gap_eV": 0.0, "magnetic_order": "none"}, "notes_on_the_results": {"notes": ["The remaining notes are on the crystal's structure and ground state.", "Another structure of this formula, one built by analogy with a form of MgNiGe, in space group Pnma, lies 29 meV per atom below the crystal."]}, "run_times": {"this_property": ["HSE06 single point with band energies (3 atoms, 7×7×7 k-mesh, bands at 5 k-points): 11 s on 16 vCPUs (Intel Xeon)."]}}